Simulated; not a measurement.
{"formula": "YCl4", "space_group": "C2/m", "property": "lattice thermal conductivity", "of": {"temperature_K": 600}, "method": {"name": "the phonons' Boltzmann equation by relaxation times, with three-phonon and isotope scattering, and wave-like tunnelling between branches, on forces from r²SCAN+rVV10", "program": "The DFT code and phono3py 4.13, with our own scripts for the force constants", "known_error": "In our tests near 300 K, some in PBEsol, crystals that were too anharmonic for this method or had imaginary modes came out at 0.3 to 4 times the measured value."}, "notes": ["An element's sites are numbered in the order in which the structure lists them.", "Wavevectors q are in the reciprocal axes of the conventional cell.", "The remaining notes are on the crystal's structure and ground state.", "The gap of a halide in r²SCAN+rVV10 is typically 25 to 35% too narrow, by our tests."], "caution": "Some of these results are doubtful; see the notes after them.", "structure": {"cell": {"a": 6.966, "b": 11.914, "c": 8.256, "beta": 98.83}, "sites": [["Y", "4g", 0, 0.1686, 0], ["Cl", "4i", 0.0864, 0, 0.8145], ["Cl", "4i", 0.3739, 0, 0.5434], ["Cl", "8j", 0.1551, 0.3137, 0.8171]], "relaxed_in": "r²SCAN+rVV10", "starting_structure": "a calculated one from the Open Quantum Materials Database"}, "values": {"conductivity_W_per_m_K": null}, "ground_state": {"method": "r²SCAN+rVV10", "program": "dft", "energy_above_hull_meV_per_atom": 57, "magnetic_order": "none"}, "notes_on_the_results": {"notes": ["The conductivity isn't settled, since the fitted force constants give imaginary phonons, among them one of 12i cm⁻¹ at q = (1/6, 0, −1/4) (in the Brillouin zone of C2/m), with 64% of its kinetic energy on Cl (33% on Cl3 and 18% on Cl1) and 36% on Y, so the crystal may be unstable at 0 K in this method, though the error from the fit or the k-points can be as large in a soft mode.", "With the imaginary modes simply left out, phono3py gives 0.70 W/(m K) at 600 K, as a mean over directions, with principal values from 0.46 to 1.1. That is by relaxation times and tunnelling, and without four-phonon scattering. It may be far off, and counts as no value. In our test in DFT, five real crystals with modes of up to 110i cm⁻¹ came out at 0.3 to 1.9 times their measured conductivities.", "In its harmonic spectrum, by frozen waves, a mode at Γ or on the zone's boundary is too soft, beside the calculation's noise, to be sure of its frequency or that it's real."]}, "run_times": {"this_property": ["Drawing of randomly displaced supercells: 1 s on 4 vCPUs (AMD EPYC).", "r²SCAN+rVV10 single point, 106 runs: from 6 s (40 atoms, 4 k-points) to 32 s (50 atoms, 2×2×2 k-mesh) on 16 vCPUs, summing to 20 min.", "r²SCAN+rVV10 single point, 40 runs: from 13 s (30 atoms, 2 k-points) to 31 s (40 atoms, 2 k-points) on 4 vCPUs (Intel Xeon), summing to 14 min.", "r²SCAN DFPT permittivity and Born charges with their ground state (10 atoms, 30 k-points, further k-points of its own for the field's response): 19 s on 16 vCPUs (Intel Xeon).", "phono3py, harmonic phonons, after a fit of force constants to given forces (10 atoms, 990 q-points): 65 s on 16 vCPUs (AMD EPYC).", "phono3py, phonon Boltzmann transport by relaxation times with three-phonon scattering, after a fit of force constants to given forces (10 atoms, 990 q-points): 4.5 min on 16 vCPUs (AMD EPYC).", "Together these used 8.0 vCPU-hours."]}}